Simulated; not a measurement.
{"formula": "Y4Ga2Ge5", "space_group": "P2/m", "property": "plasma frequency and Fermi velocity", "method": {"name": "r²SCAN", "program": "The DFT code and BoltzTraP2 26.3.1", "known_error": "In our tests on 28 metals, its plasma frequencies missed the measured ones by 13% in the median and were mostly too high, most of all in the magnets Fe and FeSn, at 1.7 and 2.6 times the measured."}, "notes": ["BoltzTraP2 interpolated the bands from 4880 irreducible k-points. The sums over the Fermi surface are at 300 K, without spin–orbit coupling. The plasma frequency is Drude's, unscreened. All electrons are taken to have one mean free path λ, which isn't calculated. Correlations that make electrons heavier are left out."], "values": {"plasma_frequency_eV": 3.82, "rms_fermi_velocity_1e5_m_per_s": 6.84, "resistivity_times_mean_free_path_1e-16_ohm_m2": 24.7, "lowest_plasma_frequency_eV": 3.1, "highest_plasma_frequency_eV": 4.79, "resistivity_times_mean_free_path_along_best_axis_1e-16_ohm_m2": 17.8, "resistivity_times_mean_free_path_along_worst_axis_1e-16_ohm_m2": 31.3}, "structure": {"cell": {"a": 6.913, "b": 4.177, "c": 8.085, "beta": 90.3}, "sites": [["Y", "2m", 0.2505, 0, 0.3793], ["Y", "2m", 0.2629, 0, 0.8706], ["Ga", "2n", 0.4108, 0.5, 0.6278], ["Ge", "1b", 0, 0.5, 0], ["Ge", "2n", 0.0544, 0.5, 0.6555], ["Ge", "2n", 0.3833, 0.5, 0.1207]], "relaxed_in": "r²SCAN", "starting_structure": "a calculated one from the Alexandria database"}, "ground_state": {"method": "r²SCAN", "program": "dft", "energy_above_hull_meV_per_atom": 0, "magnetic_order": "none"}, "notes_on_the_results": {"notes": ["The plasma frequency is 4.79 eV at 3° from the normal to the ab plane, 3.35 at 3° from a and 3.10 along b, with a root mean square of 3.82. On their own k-mesh, these sums have 0.25 states per eV and atom at the Fermi level.", "The resistivity times λ is 17.8 × 10⁻¹⁶ Ω m² at 5° from the normal to the ab plane, 30.0 at 5° from a and 31.3 along b, with a harmonic mean of 24.7."]}, "run_times": {"this_property": ["r²SCAN single point with band energies, 11 runs (11 atoms, 192 k-points): from 12 s (bands at 95 k-points) to 56 s (bands at 1,782 k-points) on 16 vCPUs (AMD EPYC), summing to 5.3 min.", "BoltzTraP2, band interpolation and Boltzmann transport, 4 runs (11 atoms): from 3 s (5 bands, 95 irreducible k-points) to 17 s (6 bands, 1,782 irreducible k-points) on 4 vCPUs (AMD EPYC), summing to 32 s.", "BoltzTraP2, band interpolation and Boltzmann transport (11 atoms, 6 bands, 4,880 irreducible k-points): 60 s on 32 vCPUs (AMD EPYC).", "Together these used 2.0 vCPU-hours."]}}